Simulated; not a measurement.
{"material": "amorphous SiO₂/largely crystalline HfO₂ with an oxide layer of Ca, at 3.6×10¹⁴ cations/cm²", "family": "thinner and thicker dipole layers between amorphous silica and largely crystalline hafnia", "design": {"dopant": "Ca", "codopant": null, "share": 50, "cations": 4}, "added_cations_1e14_per_cm2": {"Ca": 3.63}, "method": "Learned potentials made this structure. NEP89 quenched the two films, and PET-MAD relaxed them, and then, with every mass set to 25 u, melted the middle of the stack at 5000 K, held it at 3200 K for 4.5 ps, cooled it to 1400 K in 9 ps and then to 100 K, and relaxed it. r²SCAN at 500 eV (PAW, Γ point, dipole correction) then relaxed it for up to 12 steps, towards 0.12 eV/Å. Atoms tagged 0 stayed where the potentials put them, and those tagged 2 moved as one body. The undoped stacks' and crystalline oxides' values were calculated beforehand in the DFT code, with the same PAW files. A threshold shift is the vacuum step of a blank, which is the same stack with a layer of HfO₂, less this stack's. The blank's layer has as many cations as this one. What HSE06 adds to the blank is taken from a blank with eight. No cell was tested for whether bonds still join the silica to the hafnia.", "check_against_measurements": "At this dose the method failed its check. With La, Al and Y, mean shifts from the blank were 0.165 V off, where predicting no shift gives 0.166, though the three came out in the measured order. From the stack with no layer, which wasn't the check's zero, they were 0.05 V off. The measured values were interpolated or scaled from other doses, and the other elements and quantities are unchecked at this one. No measured shift was compared for Ca.", "limits": "There is no silicon channel, gate metal or fixed charge, and the layer was put at the interface by hand. The potentials have no explicit long-range electrostatics. PET-MAD's energies favour large dipoles more than r²SCAN's do, so it probably exaggerates differences between layers. The slab's free faces can set its gap. The melt's height is fixed by an assumed volume for each oxide, which the added thickness mostly repeats.", "note": "This is one small glass. Its step scatters from glass to glass by 0.6 to 1.2 V, depending on the layer, so only the mean of many is a prediction. A state's shares are as the DFT code divides it among the atoms, and another division would give other shares.", "zero_of_the_shifts": "The blank only adds HfO₂ to HfO₂, which should shift nothing, yet its vacuum step lies 0.21 ± 0.05 V from that of the stack with no layer, for an unknown cause. So the zero of these shifts is unsure by about that much, and those from the blank were mostly more negative than the measured ones.", "threshold_shift_of_all_cells_V": {"mean": -0.455, "standard_error": 0.08, "cells": 128, "mean_from_the_stack_with_no_layer": -0.241}, "r2SCAN": {"vacuum_step_hafnia_less_silica_eV": -0.775, "slab_gap_eV": 4.264, "highest_filled_state_shares": {"O": 0.94, "Si": 0.0, "Hf": 0.04, "Ca": 0.02}, "lowest_empty_state_shares": {"O": 0.41, "Si": 0.0, "Hf": 0.59, "Ca": 0.0}, "threshold_shift_V": -0.621, "largest_force_left_eV_per_angstrom": 0.08, "dopants": {"Ca": {"effective_coordination_number": 4.87, "oxygen_bond_angstrom": 2.338, "share_of_its_oxygens_on_Si": 0.63, "share_of_its_oxygens_on_Hf": 0.53}}, "Si_O_Si_bridges": 43, "oxygens_on_one_Si": 10, "O_O_bonds": 0}, "structure_from_the_learned_potentials": {"cell_angstrom": [10.5, 10.5, 28.0], "elements": "O Si Si Si O O O Si O O O Si Si O Si O Si Si Si O Si O O Si O O O Si Si O O O O O Si O O Si O O Si O O O O Si O O Si O O O O Si O Si O O O Si Si O O Si O O O O O O O O O O O O O O O Hf O O O Hf O O O Hf O O Hf O Hf O O O O Hf O O O Hf O O Hf O O Hf Hf Hf O O O Hf O Hf O O O O O Hf Hf Hf Hf O O O Hf Hf O O Hf O O O Hf Hf Hf O Hf O O O O O O Ca Ca Ca O Ca", "tags": "00111100000110111001000110100110001110100111110011010100111110001101111012212111111212121221211121122221122121122121221212122111122212221121222111111111", "positions_angstrom": [[3.377, 3.662, 6.17], [4.443, 4.417, 7.154], [7.077, 6.484, 9.362], [6.675, 6.264, 14.048], [3.832, 9.578, 13.396], [1.55, 5.768, 14.756], [4.053, 10.207, 8.619], [3.452, 9.07, 7.616], [10.32, 10.194, 5.984], [0.429, 7.787, 7.267], [9.6, 4.135, 7.482], [3.97, 0.523, 12.813], [5.001, 0.351, 9.761], [0.727, 4.237, 5.526], [6.525, 4.416, 11.637], [4.966, 1.888, 9.411], [0.534, 7.171, 11.783], [1.226, 7.245, 8.615], [0.24, 4.218, 8.6], [8.063, 6.099, 14.901], [5.361, 7.169, 7.098], [0.87, 9.965, 8.439], [9.397, 2.346, 5.493], [8.037, 8.02, 11.829], [0.802, 1.021, 10.352], [4.699, 8.564, 6.712], [8.391, 1.614, 10.81], [9.644, 3.925, 5.895], [10.428, 0.563, 9.114], [1.553, 8.029, 12.643], [9.126, 10.128, 9.465], [4.219, 6.012, 7.031], [7.773, 5.666, 8.126], [6.551, 6.678, 6.106], [1.713, 2.478, 11.885], [5.204, 3.55, 11.268], [9.978, 3.731, 9.908], [0.819, 9.331, 6.938], [0.076, 2.652, 12.054], [2.749, 7.837, 8.454], [1.814, 3.294, 6.373], [7.978, 7.462, 10.293], [2.105, 3.684, 13.046], [5.34, 6.406, 14.987], [8.067, 3.882, 11.692], [0.989, 4.787, 13.585], [6.019, 4.172, 6.761], [0.948, 5.666, 8.712], [7.968, 0.091, 10.472], [6.537, 10.387, 9.746], [9.992, 1.498, 7.86], [9.549, 7.669, 12.333], [1.41, 1.772, 5.963], [4.202, 3.148, 10.049], [2.364, 9.515, 6.488], [7.235, 5.285, 6.616], [4.76, 1.651, 13.555], [0.57, 5.601, 12.204], [0.78, 7.651, 10.195], [9.27, 2.945, 11.143], [10.368, 2.755, 15.359], [4.112, 3.984, 8.679], [5.928, 7.349, 8.626], [10.37, 1.303, 6.279], [6.437, 5.488, 10.429], [2.358, 1.115, 12.531], [1.483, 3.366, 7.971], [7.925, 9.639, 11.788], [4.273, 0.112, 11.178], [10.254, 3.931, 14.219], [2.699, 2.966, 10.652], [8.346, 4.826, 5.5], [3.564, 1.608, 16.757], [3.383, 5.476, 20.69], [10.382, 0.225, 20.686], [8.637, 1.766, 18.787], [6.882, 8.003, 20.499], [5.245, 4.141, 18.168], [1.306, 1.969, 15.352], [3.277, 8.272, 18.378], [6.737, 1.598, 16.899], [3.629, 9.538, 16.717], [6.781, 9.612, 16.818], [10.383, 4.002, 22.075], [3.199, 6.918, 16.79], [8.631, 2.708, 22.447], [8.077, 4.223, 17.721], [1.632, 1.339, 20.969], [3.343, 4.373, 16.605], [5.132, 7.961, 22.455], [3.383, 4.001, 22.072], [0.017, 0.857, 17.4], [5.134, 1.338, 20.969], [10.423, 6.704, 16.785], [1.633, 6.812, 18.796], [8.573, 9.511, 18.753], [3.381, 2.75, 20.486], [8.544, 0.373, 16.977], [5.067, 1.624, 18.88], [1.636, 5.148, 22.506], [3.382, 0.223, 20.683], [8.632, 6.594, 20.986], [1.632, 2.708, 22.44], [6.991, 7.458, 12.924], [1.615, 5.524, 17.076], [8.633, 10.405, 22.503], [10.383, 5.478, 20.694], [6.896, 8.33, 18.422], [10.382, 9.258, 22.082], [1.806, 0.211, 16.544], [6.778, 6.758, 17.11], [5.133, 2.707, 22.441], [10.375, 2.754, 20.488], [8.549, 5.868, 16.875], [5.133, 5.147, 22.505], [10.22, 8.331, 18.264], [10.374, 8.005, 20.5], [8.63, 7.962, 22.461], [8.68, 6.898, 18.762], [6.881, 2.751, 20.487], [4.92, 6.842, 18.783], [8.632, 1.341, 20.972], [6.842, 2.878, 18.397], [5.135, 6.59, 20.983], [6.884, 4.0, 22.074], [5.112, 9.389, 18.779], [1.407, 9.398, 15.225], [9.1, 1.772, 15.491], [5.152, 0.263, 17.29], [3.383, 9.256, 22.078], [6.885, 5.476, 20.691], [1.634, 10.404, 22.5], [0.108, 2.597, 18.409], [5.132, 10.403, 22.501], [1.63, 7.962, 22.453], [8.634, 5.149, 22.507], [4.925, 5.826, 16.996], [3.416, 2.981, 18.297], [6.883, 9.256, 22.081], [1.667, 4.1, 18.532], [1.633, 6.591, 20.983], [6.884, 0.223, 20.686], [3.38, 8.001, 20.498], [1.835, 1.621, 18.854], [9.435, 9.073, 16.477], [10.497, 3.804, 16.7], [6.286, 4.983, 13.117], [10.297, 8.026, 14.715], [3.119, 7.994, 14.592], [3.431, 2.882, 14.782], [1.516, 9.333, 18.194], [2.034, 9.719, 11.155]]}, "structure_after_r2SCAN": {"cell_angstrom": [10.5, 10.5, 28.0], "elements": "O Si Si Si O O O Si O O O Si Si O Si O Si Si Si O Si O O Si O O O Si Si O O O O O Si O O Si O O Si O O O O Si O O Si O O O O Si O Si O O O Si Si O O Si O O O O O O O O O O O O O O O Hf O O O Hf O O O Hf O O Hf O Hf O O O O Hf O O O Hf O O Hf O O Hf Hf Hf O O O Hf O Hf O O O O O Hf Hf Hf Hf O O O Hf Hf O O Hf O O O Hf Hf Hf O Hf O O O O O O Ca Ca Ca O Ca", "tags": "00111100000110111001000110100110001110100111110011010100111110001101111012212111111212121221211121122221122121122121221212122111122212221121222111111111", "positions_angstrom": [[3.377, 3.662, 6.17], [4.443, 4.417, 7.154], [7.058, 6.459, 9.352], [6.576, 6.24, 13.93], [3.839, 9.547, 12.948], [1.71, 5.952, 14.524], [4.053, 10.207, 8.619], [3.452, 9.07, 7.616], [10.32, 10.194, 5.984], [0.429, 7.787, 7.267], [9.6, 4.135, 7.482], [3.98, 0.606, 12.755], [5.073, 0.432, 9.658], [0.727, 4.237, 5.526], [6.509, 4.356, 11.589], [5.088, 1.922, 9.131], [0.506, 7.333, 11.694], [1.226, 7.245, 8.615], [0.24, 4.218, 8.6], [7.885, 5.964, 14.837], [5.361, 7.169, 7.098], [0.87, 9.965, 8.439], [9.397, 2.346, 5.493], [8.003, 8.003, 11.774], [0.814, 1.036, 10.335], [4.699, 8.564, 6.712], [8.387, 1.611, 10.826], [9.644, 3.925, 5.895], [10.428, 0.563, 9.114], [1.401, 8.302, 12.574], [9.14, 10.124, 9.477], [4.219, 6.012, 7.031], [7.773, 5.666, 8.126], [6.551, 6.678, 6.106], [1.731, 2.507, 11.805], [5.268, 3.388, 11.197], [9.976, 3.733, 9.91], [0.819, 9.331, 6.938], [0.093, 2.63, 12.039], [2.749, 7.837, 8.454], [1.814, 3.294, 6.373], [7.968, 7.45, 10.247], [2.155, 3.814, 12.839], [5.239, 6.547, 14.799], [8.066, 3.887, 11.69], [1.106, 4.995, 13.363], [6.019, 4.172, 6.761], [0.948, 5.666, 8.712], [7.976, 0.089, 10.468], [6.567, 10.362, 9.706], [9.992, 1.498, 7.86], [9.497, 7.632, 12.294], [1.41, 1.772, 5.963], [4.255, 3.052, 9.961], [2.364, 9.515, 6.488], [7.235, 5.285, 6.616], [4.693, 1.572, 13.766], [0.779, 5.773, 11.957], [0.746, 7.765, 10.12], [9.275, 2.945, 11.15], [10.334, 3.156, 15.11], [4.112, 3.984, 8.679], [5.928, 7.349, 8.626], [10.37, 1.303, 6.279], [6.406, 5.45, 10.402], [2.384, 1.182, 12.504], [1.483, 3.366, 7.971], [7.918, 9.627, 11.78], [4.382, 0.522, 11.103], [10.268, 4.277, 13.916], [2.748, 2.879, 10.552], [8.346, 4.826, 5.5], [3.514, 2.042, 16.566], [3.338, 5.96, 20.454], [10.336, 0.71, 20.45], [8.573, 2.131, 18.566], [6.836, 8.488, 20.263], [5.283, 4.578, 17.929], [1.292, 2.407, 15.134], [3.243, 8.736, 18.139], [6.712, 2.072, 16.648], [3.605, 9.974, 16.482], [6.76, 10.043, 16.566], [10.338, 4.486, 21.839], [3.171, 7.336, 16.583], [8.586, 3.193, 22.211], [8.286, 4.621, 17.85], [1.587, 1.823, 20.733], [3.319, 4.778, 16.462], [5.086, 8.445, 22.219], [3.338, 4.485, 21.836], [-0.027, 1.36, 17.16], [5.089, 1.822, 20.733], [10.372, 7.12, 16.471], [1.558, 7.29, 18.54], [8.548, 9.932, 18.497], [3.336, 3.234, 20.25], [8.513, 0.823, 16.737], [5.043, 2.078, 18.639], [1.591, 5.633, 22.27], [3.337, 0.707, 20.447], [8.587, 7.078, 20.75], [1.586, 3.192, 22.204], [6.936, 7.409, 12.815], [1.583, 5.943, 16.831], [8.587, 10.889, 22.267], [10.338, 5.962, 20.458], [6.872, 8.761, 18.171], [10.336, 9.742, 21.846], [1.775, 0.672, 16.324], [6.786, 7.141, 16.887], [5.087, 3.192, 22.205], [10.33, 3.238, 20.252], [8.561, 6.173, 16.735], [5.088, 5.632, 22.269], [10.198, 8.762, 18.024], [10.328, 8.489, 20.264], [8.584, 8.446, 22.225], [8.671, 7.346, 18.527], [6.836, 3.236, 20.251], [4.901, 7.319, 18.561], [8.586, 1.826, 20.736], [6.839, 3.31, 18.188], [5.089, 7.074, 20.747], [6.838, 4.485, 21.838], [5.092, 9.851, 18.526], [1.459, 9.855, 14.974], [9.065, 2.175, 15.207], [5.134, 0.707, 17.031], [3.337, 9.741, 21.842], [6.839, 5.961, 20.455], [1.588, 10.888, 22.264], [-0.002, 3.093, 18.173], [5.086, 10.888, 22.265], [1.584, 8.446, 22.217], [8.589, 5.634, 22.271], [4.903, 6.234, 16.827], [3.351, 3.408, 18.096], [6.837, 9.74, 21.845], [1.571, 4.565, 18.295], [1.587, 7.075, 20.747], [6.838, 0.708, 20.45], [3.335, 8.486, 20.262], [1.766, 2.113, 18.62], [9.458, 9.564, 16.233], [10.411, 4.251, 16.41], [6.142, 4.935, 13.045], [10.286, 8.616, 14.464], [3.048, 8.243, 14.414], [3.534, 3.265, 14.62], [1.48, 9.805, 17.955], [2.178, 9.799, 11.055]]}, "run_times": ["melt and quench of 2 cells with the learned potential PET-MAD, 64 runs (152 atoms): 1,801 to 5,402 s each on 4 vCPUs (AMD EPYC, Intel Xeon).", "r²SCAN relaxation, 128 runs (152 atoms): 85 to 883 s each on 16 vCPUs (AMD EPYC, Intel Xeon).", "HSE06 single point, 4 runs (152 atoms): 352 to 643 s each on 16 vCPUs (AMD EPYC, Intel Xeon)."]}